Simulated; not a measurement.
{"formula": "WSe2", "space_group": "P6_3/mmc", "property": "relaxed structure and ground state", "method": {"name": "r²SCAN", "program": "dft", "spin_orbit_shift_from": {"band gap": "r²SCAN+SOC", "formation energy": "r²SCAN+SOC"}, "in_general": "The crystal is relaxed with density functional theory in a plane-wave PAW code, using r²SCAN, a meta-GGA functional, with spin. DFT starts from a learned potential's guess (PET-MAD or PET-OMat) where that lies near the starting structure, and from the starting structure too where the guess goes far. A few collinear magnetic orders are tried wherever a moment survives, and the relaxation keeps the starting symmetry unless such an order lowers it. All this is at 0 K, for perfectly ordered crystals, without zero-point energy, spin–orbit coupling, a Hubbard U or long-range dispersion forces."}, "structure": {"cell": {"a": 3.315, "c": 13.718}, "sites": [["W", "2c", "1/3", "2/3", 0.25], ["Se", "4f", "1/3", "2/3", 0.6289]], "relaxed_in": "r²SCAN", "starting_structure": "a measured one from the Crystallography Open Database", "before_relaxation": {"space_group": "P6_3/mmc", "cell": {"a": 3.282, "c": 12.96}, "sites": [["W", "2c", "1/3", "2/3", 0.25], ["Se", "4f", "1/3", "2/3", 0.6211]]}}, "values": {"volume_Å3_per_atom": 21.76, "density_g_per_cm3": 8.69, "formation_energy_eV_per_atom": -0.613, "cohesive_energy_eV_per_atom": 4.95, "band_gap_eV": 1.33, "least_direct_gap_eV": 1.59, "formation_energy_with_spin_orbit_eV_per_atom": -0.588, "band_gap_with_spin_orbit_eV": 1.25, "magnetic_order": "none"}, "measured": ["Measured at an unlisted temperature: a = 3.282 Å and c = 12.960 Å (Schutte et al., Journal of Solid State Chemistry, 1987; COD 9012193). The relaxed volume is 8.0% larger. In the measured cell, the relaxed fractional coordinates put every atom within 0.11 Å of its measured place."], "notes_on_the_results": {"notes": ["Relaxed WSe₂: space group P6_3/mmc, 6 atoms in the primitive cell, 21.76 Å³ per atom, 8.69 g/cm³", "Neighbours: W has 6 Se at 2.53 Å and 6 W at 3.32 Å [WSe₆ trigonal prism]. Se has 3 W at 2.53 Å.", "The strongest bonds, judged by their lengths, form layers, and the shortest contact between those is Se–Se at 4.02 Å.", "Formation energy: −0.613 eV per atom, from bcc W (space group Im-3m) and trigonal Se (space group P3_121).", "Magnetism: no moments survive from a start with parallel spins.", "Band gap (r²SCAN): 1.33 eV, indirect, from Γ to a point near k = (0.18, 0.18, 0). The least direct gap is 1.59 eV, at K. Here k is in the reciprocal axes of the conventional cell.", "Band gap in r²SCAN, with spin–orbit coupling: 1.25 eV, against 1.33 eV without it. With it the least direct gap is 1.35 eV.", "In r²SCAN the coupling raises the formation energy by 0.025 eV per atom, to −0.588."]}, "run_times": {"this_calculation": ["r²SCAN single point, 2 runs (6 atoms): 5 s (72 k-points) and 11 s (98 k-points, spin-polarised) on 4 vCPUs (Intel Xeon).", "r²SCAN relaxation, 2 runs (6 atoms): 10 s (363 k-points, 4 steps) and 13 s (98 k-points, 7 steps) on 4 vCPUs (Intel Xeon).", "r²SCAN single point with band energies, 2 runs (6 atoms, 98 k-points): 6 s (bands at 27 k-points) and 14 s (bands at 63 k-points) on 4 vCPUs (Intel Xeon).", "r²SCAN+SOC single point with band energies (6 atoms, 72 k-points, bands at 9 k-points): 10 s on 4 vCPUs (Intel Xeon).", "Together these used 4.6 vCPU-minutes."]}}